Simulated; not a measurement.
{"film": "amorphous SiO₂ with one OH group to six Si", "gas": "H₂O", "method": "Plane-wave PAW DFT in VASP 6.6.1, at Γ, in fixed periodic cells with one neutral molecule or atom of the gas. The learned potential PET-MAD-S 1.6, with D3, proposed the sites and paths, and chose the optimiser's steps. Any structure here was then relaxed on r²SCAN+rVV10's own forces, with a cutoff of 400 eV and VASP's standard PAW datasets for most non-metals. Those settings also gave the vibrations, and leave multiple bonds such as N₂'s about 1% too long. Energies are single points at those structures, with more accurate datasets and a cutoff of 600 eV, in r²SCAN+rVV10, rev-vdW-DF2, PBE0-D3(BJ) and r²SCAN. The last lacks long-range dispersion, and any of them may prefer another site or path than the first's. Spin is assumed to be absent. Energies have no zero-point or thermal term, unless they say so.", "cells": "The film is modelled by 5 periodic cells, with no surface, which were chosen from 12 for a low energy and a wide gap. Each was built from chosen groups, with no dangling bond, by Wooten, Winer and Weaire's bond switching on our own rough springs, at a chosen 2.15 g/cm³, so its chemistry is assumed, and a deposited film has more defects. The learned potential PET-MAD-S 1.6 then relaxed each, with or without a brief anneal, and kept whichever of 60 or more local disturbances lowered it, and r²SCAN+rVV10 relaxed it to zero stress. This case tried 5 of them, with their atoms relaxed again in VASP.", "check_against_measurements": "This case has no verdict of its own. r²SCAN+rVV10's medians, with zero-point energy, were compared with measurements by marks that were set beforehand. For He, Ne, H₂, O₂, Ar and N₂ in plain, melt-quenched amorphous SiO₂ they're 0.07 eV from silica glass's heats of solution on average, and five bind too strongly. That passes the mark of 0.1 eV, but is 64% of their mean size, so it shows little more than that they're small. SiO₂ of ordinary density that was built by bond switching does the same.", "known_errors": "These are in r²SCAN+rVV10, with percentages of the values' mean size. A case's cells scatter by 0.12 eV (33%) on average, as a standard deviation, so a median of five is itself rough. In cells of 22 films, nearly all of light elements, eight k-points, relaxing at the final settings, or single points in a second code (our DFT code) each moved the value by at most 0.006 eV (under 2%) on average, as did eight copies of the cell with one molecule, in the learned potential. A harder search from another seed found a site more than 0.05 eV lower in 1 of 30 cells, by 0.38 eV (57% of that one).", "film_alone": {"atoms_in_a_cell": {"Si": 36, "O": 75, "H": 6}, "density_g_per_cm3": 2.19, "median_gap_at_Γ_eV": {"r²SCAN+rVV10": 6.13, "rev-vdW-DF2": 5.36, "PBE0-D3(BJ)": 8.2, "r²SCAN": 6.26}}, "definitions": "A cell's energy of solution is that of moving one molecule or atom from the vacuum to the lowest site found in that cell, and is negative where it binds. The gas has to stay whole, with no new covalent bond, though it may bind to a metal's ion, and H₂O, NH₃, HF and H₂ to any cation. The potential relaxed it from dozens of starts in each cell, and r²SCAN+rVV10 from the lowest few of those. A real film also has rare sites that cells so small lack, which could hold the first of a gas more tightly. The gas's vibrations are harmonic, with the film held. One whose force constant is negative or under 0.05 eV/Å² is listed as soft, and is raised to that wherever it's used. The film's strain energy is that of its atoms as they stand, with the gas taken away, minus the relaxed film's. Two of the film's atoms count as bonded up to 0.33 Å beyond their covalent radii's sum, but not a metal to a metal, Si or Ge, nor two cations that only share an edge. A bond is listed as broken or made only if their distance also changes by more than 0.5 Å.", "cells_with_a_value": 5, "free_gas_in_r²SCAN+rVV10": {"bonds_Å": [0.964, 0.965], "wavenumbers_per_cm": [1610, 3790, 3910]}, "median_energy_of_solution_eV": {"r²SCAN+rVV10": -0.79, "rev-vdW-DF2": -0.67, "PBE0-D3(BJ)": -0.69, "r²SCAN": -0.6}, "methods_with_dispersion_agree": {"on_the_sign": true, "spread_eV": 0.12, "as_a_percent_of_r²SCAN+rVV10's": 15}, "r²SCAN+rVV10's_median_with_the_gas's_zero-point_energy_eV": -0.67, "by_cell": {"cell 1": {"energy_above_the_free_gas_eV": {"r²SCAN+rVV10": -0.75, "rev-vdW-DF2": -0.67, "PBE0-D3(BJ)": -0.68, "r²SCAN": -0.57}, "r²SCAN+rVV10": {"zero-point_energy_above_the_free_gas's_eV": 0.09, "gas's_wavenumbers_per_cm": [130, 150, 190, 290, 460, 530, 1620, 3690, 3770], "gas's_bonds_Å": [0.971, 0.971], "nearest_contacts_Å": "O···H 1.73, H···O 2.13, H···O 2.17, H···O 2.66, H···O 2.70, O···O 2.71", "gas's_Bader_charge": 0.02, "from_its_centre_to_the_untouched_film's_nearest_atom_Å": 2.45, "film's_largest_move_Å": "H 0.96", "film's_strain_energy_eV": 0.12, "film's_bonds_changed": "none", "gas's_atoms_from_its_centre_Å": "O 0.02 -0.04 -0.05; H -0.25 -0.27 0.85; H -0.08 0.92 -0.11", "film's_atoms_within_4_Å_of_that_centre": "H -0.78 -0.95 -1.29; O -1.22 -1.62 -1.87; O -0.28 2.99 -0.60; O 0.24 1.46 -2.70; O -0.92 -1.11 2.74; O -2.91 -0.10 1.35; O 2.11 -2.37 -0.51; O -2.99 0.75 -1.11; O 3.24 -0.45 0.81; O 1.64 -1.11 2.86; Si -0.45 2.85 -2.23; Si -1.48 -3.09 -1.29; Si 3.39 -1.38 -0.49; O -2.23 -3.04 0.15; Si -2.53 -0.97 2.66; O 3.39 -0.48 -1.82; Si -3.88 0.14 0.08; Si 0.34 -1.82 3.49; Si 3.10 -0.59 2.41"}}, "cell 2": {"energy_above_the_free_gas_eV": {"r²SCAN+rVV10": -0.8, "rev-vdW-DF2": -0.73, "PBE0-D3(BJ)": -0.72, "r²SCAN": -0.61}, "r²SCAN+rVV10": {"zero-point_energy_above_the_free_gas's_eV": 0.11, "gas's_wavenumbers_per_cm": [80, 170, 260, 370, 500, 620, 1610, 3620, 3770], "gas's_bonds_Å": [0.969, 0.975], "nearest_contacts_Å": "O···H 1.59, H···O 1.87, H···O 2.27, H···O 2.52, O···O 2.58, H···Si 2.79", "gas's_Bader_charge": 0.02, "from_its_centre_to_the_untouched_film's_nearest_atom_Å": 2.35, "film's_largest_move_Å": "H 1.19", "film's_strain_energy_eV": 0.18, "film's_bonds_changed": "none", "gas's_atoms_from_its_centre_Å": "O 0.05 0.00 -0.04; H -0.79 0.46 -0.21; H -0.02 -0.41 0.84", "film's_atoms_within_4_Å_of_that_centre": "H 0.37 -0.92 -1.30; O 0.42 -1.55 -2.07; O -2.36 1.21 -0.87; H -1.66 -2.27 -0.70; O 2.52 1.35 1.11; O -1.98 1.80 1.57; O -0.66 -1.77 2.55; O -0.32 -3.44 0.46; O -2.55 -2.17 -1.07; O 1.07 3.36 0.14; Si 2.52 2.63 0.14; Si -3.02 2.04 0.36; O -2.31 -0.33 -3.02; O 3.58 -1.05 0.89; Si 1.41 -1.37 -3.31; Si -2.94 1.02 -2.38; Si -0.52 -3.34 2.08"}}, "cell 3": {"energy_above_the_free_gas_eV": {"r²SCAN+rVV10": -0.84, "rev-vdW-DF2": -0.83, "PBE0-D3(BJ)": -0.76, "r²SCAN": -0.66}, "r²SCAN+rVV10": {"zero-point_energy_above_the_free_gas's_eV": 0.11, "gas's_wavenumbers_per_cm": [130, 160, 220, 390, 460, 740, 1610, 3550, 3790], "gas's_bonds_Å": [0.969, 0.979], "nearest_contacts_Å": "O···H 1.65, H···O 1.87, H···O 2.30, H···H 2.55, O···O 2.64, H···O 2.75", "gas's_Bader_charge": 0.02, "from_its_centre_to_the_untouched_film's_nearest_atom_Å": 2.41, "film's_largest_move_Å": "H 1.03", "film's_strain_energy_eV": 0.13, "film's_bonds_changed": "none", "gas's_atoms_from_its_centre_Å": "O -0.01 -0.04 -0.05; H -0.44 0.82 0.05; H 0.55 -0.16 0.75", "film's_atoms_within_4_Å_of_that_centre": "H -1.11 -1.27 0.06; O -1.74 -2.00 0.32; O 1.80 -0.57 2.08; O -0.11 3.09 -0.06; O 2.86 1.39 0.80; O 2.49 -1.92 -1.08; O -1.24 -1.24 2.82; O -3.13 1.27 -0.32; H 1.85 -1.43 2.53; O 2.00 2.46 -1.49; Si -1.84 -2.41 1.86; O -1.25 -1.64 -2.93; Si 3.24 0.08 1.70; Si 3.24 1.73 -0.75; O 0.34 -3.31 -1.72; Si 0.69 3.41 -1.43; O -2.03 2.77 1.61; O -2.74 0.48 -2.72; Si -0.71 3.67 1.34; O 3.67 0.37 -1.52"}}, "cell 4": {"energy_above_the_free_gas_eV": {"r²SCAN+rVV10": -0.79, "rev-vdW-DF2": -0.64, "PBE0-D3(BJ)": -0.69, "r²SCAN": -0.6}, "r²SCAN+rVV10": {"zero-point_energy_above_the_free_gas's_eV": 0.12, "gas's_wavenumbers_per_cm": [180, 210, 260, 430, 560, 720, 1640, 3570, 3740], "gas's_bonds_Å": [0.97, 0.978], "nearest_contacts_Å": "O···H 1.74, H···O 1.85, H···O 1.95, H···O 2.50, H···H 2.54, H···O 2.56", "gas's_Bader_charge": 0.01, "from_its_centre_to_the_untouched_film's_nearest_atom_Å": 1.99, "film's_largest_move_Å": "H 0.42", "film's_strain_energy_eV": 0.21, "film's_bonds_changed": "none", "gas's_atoms_from_its_centre_Å": "O -0.04 0.01 0.05; H 0.10 -0.82 -0.45; H 0.59 0.63 -0.34", "film's_atoms_within_4_Å_of_that_centre": "H 0.33 -0.15 1.74; O -2.02 0.41 1.79; O 0.88 -2.18 -1.41; O 0.72 -0.27 2.64; O -2.38 -1.39 -0.12; Si -2.82 0.05 0.44; O 2.05 1.91 -0.57; O 2.76 -1.00 -0.13; O -2.79 1.19 -0.72; O 0.28 2.02 -2.40; H 0.41 -2.79 -2.02; Si 2.44 -2.33 -0.99; O 3.02 0.90 1.65; Si 2.64 2.28 0.90; Si 1.70 2.63 -1.96; O 1.47 3.11 1.63; Si 3.66 -0.49 1.09"}}, "cell 5": {"energy_above_the_free_gas_eV": {"r²SCAN+rVV10": -0.75, "rev-vdW-DF2": -0.66, "PBE0-D3(BJ)": -0.68, "r²SCAN": -0.56}, "r²SCAN+rVV10": {"zero-point_energy_above_the_free_gas's_eV": 0.11, "gas's_wavenumbers_per_cm": [150, 160, 200, 380, 580, 620, 1620, 3640, 3710], "gas's_bonds_Å": [0.973, 0.974], "nearest_contacts_Å": "O···H 1.72, H···O 1.96, H···O 1.98, H···O 2.60, O···O 2.70, H···O 2.96", "gas's_Bader_charge": 0.01, "from_its_centre_to_the_untouched_film's_nearest_atom_Å": 2.56, "film's_largest_move_Å": "H 1.04", "film's_strain_energy_eV": 0.18, "film's_bonds_changed": "none", "gas's_atoms_from_its_centre_Å": "O -0.04 -0.04 0.03; H 0.04 0.07 -0.93; H 0.62 0.56 0.41", "film's_atoms_within_4_Å_of_that_centre": "H -1.38 0.54 0.96; O -2.04 1.04 1.50; O 1.36 1.90 1.64; O 0.61 0.84 -2.67; O -0.99 -1.85 -2.35; O -1.81 -2.11 1.79; O -0.74 -3.35 -0.20; O -1.48 2.33 -2.08; O 0.69 -2.33 2.75; Si -0.36 -3.21 -1.77; Si -0.18 2.20 -3.04; Si -3.22 1.82 0.74; O -3.50 1.21 -0.74; O -0.32 3.75 0.56; Si -2.16 -3.11 0.56; O 2.25 -0.31 3.09; Si 2.20 1.28 2.93; O -2.53 0.12 -2.97; O 3.16 0.69 -2.20; Si -2.87 1.49 -2.20; Si 2.04 0.39 -3.33; Si 1.01 3.51 1.45"}}}, "run_times": ["r²SCAN+rVV10 relaxation and vibrations of the free gas, in VASP (3 atoms): 507 s on 16 vCPUs (Intel Xeon).", "single points in r²SCAN+rVV10, then rev-vdW-DF2, then r²SCAN, then PBE0-D3(BJ), in VASP, 16 runs (3 to 120 atoms): 158 to 2,043 s each on 16 vCPUs (AMD EPYC, Intel Xeon).", "r²SCAN+rVV10 relaxation of the film alone, in VASP, 10 runs (117 atoms): 204 to 702 s each on 16 vCPUs (AMD EPYC, Intel Xeon).", "the search for sites and paths with the learned potential PET-MAD-S 1.6, 5 runs (120 atoms): 8,207 to 11,383 s each on 16 vCPUs (AMD EPYC).", "r²SCAN+rVV10 relaxation of the gas at a site, in VASP, 20 runs (120 atoms): 176 to 594 s each on 16 vCPUs (AMD EPYC, Intel Xeon).", "r²SCAN+rVV10 search for the saddle at a top, in VASP, 43 runs (120 atoms): 352 to 4,112 s each on 16 vCPUs (AMD EPYC, Intel Xeon).", "r²SCAN+rVV10 relaxations from both sides of the highest top, in VASP, 5 runs (120 atoms): 1,054 to 2,857 s each on 16 vCPUs (AMD EPYC).", "single points in r²SCAN+rVV10, in VASP, 10 runs (117 atoms): 308 to 460 s each on 16 vCPUs (AMD EPYC, Intel Xeon).", "r²SCAN+rVV10 vibrations of the gas in the held film, in VASP, 10 runs (120 atoms): 824 to 3,873 s each on 16 vCPUs (AMD EPYC, Intel Xeon)."]}